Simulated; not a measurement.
{"material": "amorphous Lu₂O₃", "nominal_atomic_percent": {"Lu": 40.0, "O": 60.0}, "how_its_cells_were_made": "The learned potential PET-MAD-S 1.6 cooled 6 melts of about 100 atoms (starting temperature 4000 to 4300 K) at 89 to 95 K/ps, with its pressure corrected to DFT's, to 45% of their starting temperature, and then to 300 K in a few ps. VASP, in r²SCAN+rVV10 without spin, then relaxed each glass's atoms and volume at 0 K. Springs kept the hot anions from pairing. So fast a quench leaves more disorder than a real glass has, and the composition may really crystallise or unmix.", "cell": "Number 4 of 6. One cell's values scatter about the glass's.", "atoms_in_the_cell": {"Lu": 40, "O": 60}, "structure": {"method": "A learned potential's quench, last relaxed in r²SCAN+rVV10 by our DFT code.", "cubic_cell_side_angstrom": 11.228, "positions_angstrom": {"Lu": [[6.42, 4.87, 1.88], [5.92, 10.22, 9.57], [10.08, 10.32, 3.31], [9.65, 9.96, 9.66], [8.08, 4.2, 7.59], [8.62, 4.98, 4.46], [1.24, 10.82, 11.02], [2.31, 2.89, 6.21], [0.16, 10.55, 6.59], [3.19, 8.2, 5.74], [7.27, 1.38, 3.74], [8.22, 10.45, 6.28], [1.63, 1.05, 2.88], [5.62, 7.89, 7.42], [3.62, 6.88, 2.97], [9.41, 4.88, 10.59], [4.32, 2.61, 3.05], [4.01, 7.96, 11.01], [5.25, 4.8, 5.38], [7.48, 7.39, 10.23], [3.01, 11.03, 8.38], [0.38, 1.85, 8.81], [7.38, 10.37, 1.23], [1.33, 8.32, 8.75], [10.57, 2.08, 5.05], [0.92, 7.45, 0.95], [4.22, 10.25, 2.21], [2.73, 5.4, 8.55], [6.6, 8.26, 4.22], [10.03, 1.71, 1.23], [9.06, 7.6, 7.29], [11.08, 7.34, 4.51], [11.04, 4.74, 7.16], [4.8, 2.69, 8.37], [1.01, 4.31, 3.21], [9.03, 7.22, 1.88], [8.46, 1.7, 9.55], [3.35, 4.78, 0.58], [3.74, 1.82, 11.22], [4.71, 0.28, 5.48]], "O": [[10.85, 8.33, 2.59], [2.05, 9.62, 6.8], [9.9, 6.23, 5.97], [10.32, 5.72, 3.33], [0.59, 1.52, 6.7], [6.59, 10.79, 4.99], [7.4, 8.35, 6.15], [6.9, 2.76, 8.45], [8.6, 8.72, 0.18], [0.8, 10.85, 8.71], [2.01, 5.8, 2.01], [5.06, 3.33, 1.11], [4.8, 6.33, 1.14], [3.45, 7.28, 7.67], [2.89, 8.47, 1.58], [3.97, 4.22, 6.97], [9.9, 3.5, 8.77], [7.12, 5.27, 6.12], [0.14, 0.01, 1.66], [7.78, 8.97, 8.67], [10.54, 6.16, 0.5], [0.65, 4.1, 5.34], [9.22, 0.27, 7.95], [7.39, 6.43, 3.28], [7.51, 3.53, 3.27], [5.56, 7.76, 9.53], [9.02, 0.64, 4.89], [5.87, 0.51, 2.28], [2.45, 2.83, 4.08], [2.98, 9.52, 9.88], [4.96, 9.93, 7.41], [3.66, 1.38, 7.03], [1.95, 7.09, 4.53], [2.14, 1.35, 9.9], [8.07, 9.09, 2.87], [3.79, 3.82, 9.87], [8.51, 6.04, 8.83], [0.81, 6.35, 8.07], [8.69, 0.53, 2.22], [5.5, 9.56, 0.42], [9.27, 3.5, 6.0], [4.8, 0.82, 9.55], [3.5, 0.37, 3.78], [2.86, 0.24, 1.14], [0.43, 0.11, 4.44], [10.0, 9.21, 5.38], [0.31, 8.9, 10.65], [10.55, 8.84, 8.0], [1.46, 3.67, 8.08], [2.43, 2.97, 1.48], [5.01, 6.94, 5.46], [10.42, 0.84, 10.46], [7.8, 5.84, 0.47], [4.59, 4.81, 3.38], [11.02, 2.57, 2.94], [2.47, 6.49, 10.49], [8.81, 3.0, 0.06], [7.64, 11.18, 10.42], [4.49, 8.83, 3.86], [5.45, 2.26, 4.87]]}}, "density": {"method": "The volume that VASP's r²SCAN+rVV10 gave after the learned potential's quench.", "known_error": "It was 4% from the measured density (root mean square) in 45 oxide glasses and dense films.", "g_per_cm3": 9.34}, "thermal_conductivity": {"method": "Calculated by the harmonic theory of Allen and Feldman, in r²SCAN+rVV10 without spin, by our plane-wave PAW DFT code. That relaxed the cell's atoms again at its volume, to 0.003 eV/Å, and found its force constants by perturbation theory, at 500 eV and Γ. They were interpolated to 4×4×4 wavevectors, with the long-ranged forces of the Born charges. A mode's diffusivity sums its couplings to the others by the heat flux, and we gave that sum's delta function a Gaussian's standard deviation of 0.97 meV, which is four spacings of the lower half of the modes. The modes have Bose–Einstein statistics, and the structure is frozen at every temperature. Anharmonicity, the long free paths of sound waves, any electrons' heat and a film's interfaces are left out.", "known_error": "It usually reads low, and it failed its check on films. For about 55 bulk oxide glasses at room temperature, it gave a median 0.8 of the measured value, and 0.65 to 1.1 for eight in ten. About a quarter of those were measured as diffusivities, which we multiplied by our own heat capacities. For 19 oxide and nitride films the median was 0.8 too, but that range was 0.5 to 1.6, and it predicted the changes between one laboratory's films no better than assuming none. In–Zn and In–Ga–Zn oxides read 0.45 to 0.75, and no oxide of Hf or Zr could be checked. Other temperatures are nearly unchecked, and the cold values can be much lower still, as Si₃N₄'s was at 100 K.", "at_300_k_w_per_m_k": 0.763, "along_x_y_and_z_at_300_k_w_per_m_k": [0.76, 0.751, 0.78], "by_temperature_w_per_m_k": {"100 K": 0.417, "150 K": 0.553, "200 K": 0.65, "250 K": 0.718, "300 K": 0.763, "400 K": 0.818, "500 K": 0.848, "600 K": 0.865}}, "dielectric_response": {"method": "Perturbation theory in r²SCAN+rVV10 by our DFT code, on a shifted 2×2×2 mesh, with the ions' part from the harmonic modes at Γ. One soft mode can dominate that part in a cell.", "known_error": "These weren't themselves checked against measurements. In 356 oxide cells both constants were a median 2% above those of a method in VASP, whose static constant erred by about 25% against measured oxides. That one was 1.6 to 1.8 times too high for five of nine films with much La or Zr, and only 0.4 to 0.6 of the four highest measured constants, those of Nb₂O₅, SrTa₂O₆, LaLuO₃ and a bismuth borate.", "electronic_dielectric_constant": 3.95, "static_dielectric_constant": 15.5, "mean_born_charges_e": {"Lu": 3.56, "O": -2.37}}, "run_times": ["r²SCAN+rVV10 relaxation, perturbation theory with a field and Allen–Feldman sums in our DFT code (100 atoms): 1,154 s on 16 vCPUs (AMD EPYC)."]}